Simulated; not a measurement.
{"formula": "MgMnRu2C", "space_group": "P4/mmm", "property": "Bader charges", "method": {"name": "r²SCAN, with Bader's analysis of the density", "program": "our DFT code", "known_error": "In our tests on over 100 crystals, our DFT code's and VASP's mean charges of an element differed by 0.01 e in the median, and by about 0.3 e at most, in perchlorates, where our DFT code's match a calculation with all the electrons."}, "notes": ["A Bader charge is not an oxidation state: in a salt it's usually smaller, and in an alloy it also counts how the atoms share the space.", "Our own script averages the atoms' charges, and gives any maximum of the density on a bond between two like atoms of a non-metal or metalloid to those atoms.", "Electrons between the atoms, as in an electride, count as an atom's unless the density has a maximum there.", "The remaining notes are on the crystal's structure and ground state.", "r²SCAN can give a metal moments that are too large, or that the real one lacks, and can choose the wrong order."], "caution": "The crystal's structure or ground state is in some doubt; see the notes after the results.", "values": {"mean_charges_e": {"Mg": 1.59, "Mn": 0.65, "Ru": -0.49, "C": -1.26}, "mean_basin_volumes_Å3": {"Mg": 5.4, "Mn": 12.2, "Ru": 19.4, "C": 8.4}}, "structure": {"cell": {"a": 4.071, "c": 3.914}, "sites": [["Mg", "1a", 0, 0, 0], ["Mn", "1c", 0.5, 0.5, 0], ["Ru", "2e", 0, 0.5, 0.5], ["C", "1d", 0.5, 0.5, 0.5]], "relaxed_in": "r²SCAN", "starting_structure": "a calculated one from the Alexandria database"}, "ground_state": {"method": "r²SCAN", "program": "our DFT code", "energy_above_hull_meV_per_atom": 42, "magnetic_order": "antiferromagnetic"}, "notes_on_the_results": {"notes": ["The remaining notes are on the crystal's structure and ground state.", "In its magnetic order, a distortion strains the crystal by up to 0.3%, which is averaged out in the structure that is given."]}, "run_times": {"this_property": ["Our DFT code, r²SCAN single point with Bader charges (10 atoms, 700 k-points, spin-polarised): 29 s on 16 vCPUs (AMD EPYC)."]}}